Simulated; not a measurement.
{"formula": "RbLi2OsCl8", "space_group": "P-1", "property": "refractive index and optical absorption", "method": {"name": "r²SCAN+rVV10 by independent particles, moved to HSE06's gap, without excitons, local fields, phonons or spin–orbit coupling", "program": "dft", "known_error": "We have no test on magnets, and in our tests on 54 other crystals with direct gaps over 1.2 eV, it missed the refractive index measured below the gap by 3% on average."}, "notes": ["In a magnet one shift for all transitions is crude, and those within an ion's own shell, which colour many such crystals, are missing. If p, d or f levels of Os form a band edge, spin–orbit coupling mixes them, which can brighten a weak or forbidden transition, though not one that parity forbids, and can shrink the spread between polarisations.", "Spin–orbit coupling, which is left out, may change the gap and this spectrum.", "The onsets share the error of HSE06's gap. In our one test on a magnet of a 4d or 5d metal HSE06's gap was about 2 eV wider than the measured one, and in 44 magnetic insulators of 3d metals it missed by 0.7 eV on average.", "The remaining notes are on the crystal's structure and ground state.", "Without a U, the gap in r²SCAN+rVV10 of a compound with moments on an open d shell can be several times too narrow.", "With spin–orbit coupling a gap in r²SCAN+rVV10 is usually too narrow, so it needn't be nearer the real one than the gap without.", "The magnetic orders were compared without spin–orbit coupling, which is strong on Os, and can change which is lowest.", "r²SCAN+rVV10 can choose the wrong magnetic order, or give one to a crystal that really has none."], "structure": {"cell": {"a": 6.096, "b": 6.386, "c": 7.924, "alpha": 73.44, "beta": 84.17, "gamma": 83.48}, "sites": [["Rb", "1a", 0, 0, 0], ["Li", "2i", 0.467, 0.4775, 0.8327], ["Os", "1g", 0, 0.5, 0.5], ["Cl", "2i", 0.0724, 0.5356, 0.7734], ["Cl", "2i", 0.2123, 0.1732, 0.5507], ["Cl", "2i", 0.302, 0.6915, 0.3688], ["Cl", "2i", 0.4781, 0.2145, 0.0982]], "relaxed_in": "r²SCAN+rVV10", "starting_structure": "a calculated one from the Alexandria database"}, "values": {"refractive_index_at_long_wavelengths": 2.11, "electronic_permittivity": 4.45, "refractive_index_at_589_nm": 2.29, "refractive_index_at_589_nm_by_polarisation": {"at 37° from c": 1.82, "at 36° from b": 2.25, "at 53° from a": 2.87}, "birefringence_at_long_wavelengths": 0.099, "birefringence_at_589_nm": 1.045, "abbe_number": null, "onset_of_direct_absorption_at_1_per_μm_eV": 1.65, "onset_above_band_gap_eV": 0.0, "onset_of_direct_absorption_at_10_per_μm_eV": 1.86, "direct_absorption_at_589_nm_per_μm": 21, "efficiency_of_an_ideal_solar_cell_0.5_μm_thick_by_direct_absorption_percent": 29.0}, "ground_state": {"method": "r²SCAN+rVV10", "program": "dft", "energy_above_hull_meV_per_atom": 82, "magnetic_order": "antiferromagnetic"}, "notes_on_the_results": {"notes": ["Every transition is moved up by 0.75 eV, which makes the least direct gap 1.65 eV, as in HSE06. That is also its band gap.", "The transition across r²SCAN+rVV10's least direct gap is forbidden or nearly so: its Kane energy 2|p|²/m is under 0.01 eV. No transition at that point up to 3.0 eV higher has a mean Kane energy of 1 eV.", "Some polarisation reaches 1 per μm at 1.65 eV, and at 1.77 eV all of them do, a spread of 0.13 eV. The first polarisation lies at 34° from c and the last at 46° from a, 58° apart. In between, the strongest absorption falls back to 1.8 per μm, at 1.76 eV.", "Up to 9 eV, the mean ε₂, smoothed by 0.1 eV, has peaks of 4.2 at 2.1 eV, 2.6 at 3.4 eV, 2.1 at 6.0 eV and 3.1 at 7.6 eV.", "Light of 589 nm lies above the direct gap, so the index there is the real part of a complex one, which we haven't tested and which can change fast with the wavelength. The mean index doesn't rise from 656 nm to 486, where it is 2.73 and 1.83, so it has no Abbe number.", "Sunlight (AM1.5G) offers 24.2 mA/cm² above the band gap of 1.65 eV, of which a film 500 nm thick on a mirror, with no reflection at its front, absorbs 23.4. With only the radiative loss of a perfect absorber with that gap, a film's efficiency would be 29.0%."]}, "run_times": {"this_property": ["HSE06 single point with band energies (24 atoms, 18 k-points, bands at 7 k-points, spin-polarised): 97 s on 32 vCPUs (Intel Xeon).", "r²SCAN+rVV10 single point with independent-particle optics (24 atoms, 72 k-points, 36-point k-mesh for the optics, 204 bands, k·p interpolation between the k-points, spin-polarised): 86 s on 16 vCPUs (Intel Xeon).", "r²SCAN+rVV10 single point with independent-particle optics (24 atoms, 72 k-points, 1 k-point for the optics, 46 empty bands, spin-polarised): 80 s on 16 vCPUs (Intel Xeon).", "Together these used 96 vCPU-minutes."]}}